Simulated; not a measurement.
{"material": "amorphous SiO₂/largely crystalline HfO₂ with an oxide layer of 75% Ta and 25% Dy", "family": "dipole layers between amorphous silica and largely crystalline hafnia", "design": {"dopant": "Dy", "codopant": "Ta", "share": 75}, "added_cations_1e14_per_cm2": {"Dy": 1.81, "Ta": 5.44}, "method": "Learned potentials made this structure. NEP89 quenched the two films, and PET-MAD relaxed them, and then, with every mass set to 25 u, melted the middle of the stack at 5000 K, held it at 3200 K for 4.5 ps, cooled it to 1400 K in 9 ps and then to 100 K, and relaxed it. r²SCAN in our DFT code at 500 eV (PAW, Γ point, dipole correction) then relaxed it for up to 12 steps, towards 0.12 eV/Å. Atoms tagged 0 stayed where the potentials put them, and those tagged 2 moved as one body. The undoped stacks' and crystalline oxides' values were calculated beforehand in our DFT code, with the same PAW files. A threshold shift is the vacuum step of a blank, which is the same stack with a layer of HfO₂, less this stack's. The learned potential is poor for open 4f shells, so it melted Y in place of Dy, and only the DFT relaxation tells the two apart. There Dy is trivalent, with its 4f electrons held in the core, so their levels are left out of the gap.", "check_against_measurements": "This method missed its check: for six elements, differences between mean shifts were 0.32 V off, where 0.25 was allowed and predicting no change gives 0.44. That supports a large change's direction, and not its size. The other quantities are unchecked. Measured with Dy alone, in other stacks: about −0.25 V from a 1 nm cap, of which an unknown share reached the interface (Van Elshocht et al., Journal of Vacuum Science and Technology B 27, 209, 2009).", "limits": "There is no silicon channel, gate metal or fixed charge, and the layer was put at the interface by hand. The potentials have no explicit long-range electrostatics. PET-MAD's energies favour large dipoles more than r²SCAN's do, so it probably exaggerates differences between layers. The slab's free faces can set its gap. The melt's height is fixed by an assumed volume for each oxide, which the added thickness mostly repeats.", "note": "This is one small glass. Its step scatters from glass to glass by 0.6 to 1.2 V, depending on the layer, so only the mean of many is a prediction. A state's shares are as our DFT code divides it among the atoms, and another division would give other shares.", "caution": "Some of these results are doubtful; see the notes after them.", "zero_of_the_shifts": "The blank only adds HfO₂ to HfO₂, which should shift nothing, yet its vacuum step lies 0.26 ± 0.05 V from that of the stack with no layer, for an unknown cause. So the zero of these shifts is unsure by about that much, and those from the blank were mostly more negative than the measured ones. This layer's mean shift is negative from the blank and positive from the stack with no layer, so the calculation doesn't show which way it moves a threshold.", "threshold_shift_of_all_cells_V": {"mean": -0.129, "standard_error": 0.079, "cells": 127, "mean_from_the_stack_with_no_layer": 0.136}, "r2SCAN": {"vacuum_step_hafnia_less_silica_eV": -1.097, "slab_gap_eV": 3.791, "highest_filled_state_shares": {"Si": 0.0, "O": 0.95, "Hf": 0.02, "Ta": 0.03, "Dy": 0.01}, "lowest_empty_state_shares": {"Si": 0.0, "O": 0.38, "Hf": 0.12, "Ta": 0.5, "Dy": 0.0}, "threshold_shift_V": -0.53, "largest_force_left_eV_per_angstrom": 0.317, "dopants": {"Dy": {"effective_coordination_number": 6.37, "oxygen_bond_angstrom": 2.285, "share_of_its_oxygens_on_Si": 0.07, "share_of_its_oxygens_on_Hf": 0.86}, "Ta": {"effective_coordination_number": 5.21, "oxygen_bond_angstrom": 1.956, "share_of_its_oxygens_on_Si": 0.17, "share_of_its_oxygens_on_Hf": 0.8}}, "Si_O_Si_bridges": 44, "oxygens_on_one_Si": 8, "O_O_bonds": 0}, "structure_from_the_learned_potentials": {"cell_angstrom": [10.5, 10.5, 30.0], "elements": "Si Si O O Si O O Si O Si Si Si O O O O Si Si O O O O Si O O O O O Si O Si O O O O O Si O Si O Si O O O O O O O O O Si O Si Si Si Si O Si O O O O O Si Si O O O O O O Si O O O O O O Hf O O O O O Hf O O Hf O Hf O O Hf O O O Hf Hf O Hf Hf O O Hf O O O O Hf Hf O Hf Hf Hf O O O O Hf O O O O O O O Hf O Hf Hf O O Hf O O O O Hf Hf Hf O Hf O O O O Ta Ta O Ta O O Ta O O O Dy Ta O O O O O Ta O Dy O O O O", "tags": "10011110111001011101001010100101101010011100011111101000111000010011101011221221211222222111112112122221121222212121111222111111212221212121112211111111111111111111111111", "positions_angstrom": [[8.178, 2.53, 11.75], [10.06, 7.42, 6.584], [2.42, 7.739, 7.722], [3.894, 8.085, 9.976], [6.418, 9.353, 15.072], [0.616, 3.413, 9.774], [6.251, 5.774, 10.274], [6.4, 3.985, 7.13], [5.777, 10.345, 11.088], [2.576, 1.683, 12.203], [6.253, 3.649, 13.829], [7.18, 6.887, 6.278], [9.618, 8.591, 7.636], [7.152, 4.648, 14.716], [2.889, 2.609, 8.647], [0.779, 9.645, 10.513], [0.524, 3.627, 11.382], [7.563, 4.934, 9.785], [6.654, 5.325, 6.188], [0.221, 5.184, 11.673], [2.307, 5.9, 5.927], [6.117, 7.909, 5.547], [5.062, 5.268, 11.227], [0.992, 3.598, 7.121], [4.154, 4.298, 10.302], [8.722, 7.001, 5.718], [5.718, 10.134, 13.821], [6.251, 1.048, 8.694], [8.091, 9.01, 8.001], [5.396, 4.528, 12.659], [3.432, 8.661, 8.573], [2.294, 1.084, 10.744], [0.848, 8.979, 13.374], [0.709, 1.144, 8.568], [7.631, 3.724, 10.834], [4.889, 4.062, 7.7], [9.479, 6.205, 11.412], [2.571, 5.163, 8.401], [4.986, 8.916, 6.172], [1.935, 7.551, 11.524], [1.607, 0.197, 9.584], [9.878, 0.554, 14.949], [0.806, 8.001, 5.68], [0.138, 6.085, 7.345], [6.625, 2.439, 6.549], [4.152, 1.354, 12.486], [7.953, 1.19, 10.884], [8.33, 5.979, 12.522], [9.778, 2.742, 12.002], [8.856, 5.879, 9.942], [3.496, 7.847, 11.499], [2.778, 10.134, 8.565], [0.728, 8.595, 11.791], [1.266, 2.675, 8.455], [3.678, 4.028, 8.767], [6.469, 0.862, 7.07], [4.288, 6.506, 11.947], [4.912, 10.395, 12.461], [7.21, 2.56, 13.08], [7.447, 4.266, 8.33], [7.717, 10.283, 7.013], [4.834, 8.659, 7.778], [3.55, 8.438, 5.486], [6.908, 0.296, 10.024], [1.484, 5.181, 7.175], [7.299, 7.582, 7.763], [1.961, 3.22, 12.116], [7.759, 9.514, 9.498], [7.378, 10.432, 15.811], [5.354, 0.035, 6.145], [3.845, 9.16, 12.363], [2.321, 7.546, 6.108], [4.994, 0.847, 20.737], [10.22, 4.47, 20.783], [3.561, 4.416, 24.463], [6.006, 7.91, 24.511], [2.468, 2.889, 18.738], [6.326, 6.158, 22.699], [7.443, 0.91, 22.979], [5.309, 6.387, 18.742], [3.605, 6.155, 22.503], [2.41, 0.958, 20.768], [1.738, 1.255, 16.438], [8.86, 9.658, 22.502], [7.444, 4.409, 22.985], [8.814, 7.91, 24.46], [3.56, 0.911, 24.454], [2.194, 7.907, 22.981], [6.001, 0.906, 24.504], [1.162, 7.464, 15.035], [2.972, 0.13, 18.462], [4.616, 6.359, 15.277], [1.064, 1.012, 18.765], [5.083, 8.116, 20.659], [8.808, 0.912, 24.455], [7.889, 5.881, 18.823], [3.862, 9.698, 20.234], [10.108, 6.158, 24.088], [2.484, 7.852, 20.685], [2.195, 4.409, 22.985], [4.859, 9.656, 24.082], [6.325, 2.66, 22.697], [1.08, 9.659, 22.701], [9.019, 2.681, 20.39], [0.656, 9.464, 19.062], [6.005, 4.405, 24.514], [2.704, 9.29, 15.515], [8.853, 2.663, 22.503], [4.857, 6.157, 24.09], [2.191, 0.91, 22.983], [3.604, 2.666, 22.504], [4.099, 6.426, 20.465], [7.446, 7.908, 22.984], [3.847, 6.16, 17.243], [1.076, 6.158, 22.694], [0.29, 9.068, 16.017], [7.238, 8.091, 14.471], [7.865, 7.708, 20.768], [3.774, 2.562, 20.395], [8.812, 4.416, 24.46], [3.608, 9.656, 22.498], [1.074, 2.659, 22.693], [9.802, 0.665, 17.709], [4.648, 0.789, 16.29], [2.321, 4.183, 20.925], [9.974, 6.5, 14.93], [6.499, 0.955, 19.347], [10.211, 0.941, 20.428], [10.107, 9.657, 24.09], [6.276, 4.374, 18.969], [0.756, 7.906, 24.51], [0.75, 0.91, 24.512], [4.856, 2.658, 24.09], [4.913, 4.443, 20.463], [0.755, 4.406, 24.511], [7.711, 4.471, 20.864], [3.564, 7.909, 24.453], [9.443, 9.55, 20.419], [10.106, 2.659, 24.087], [1.384, 7.591, 18.864], [7.661, 1.165, 20.957], [8.129, 6.357, 14.409], [6.33, 9.657, 22.691], [8.854, 6.16, 22.502], [8.478, 8.33, 17.208], [5.443, 8.706, 16.25], [1.16, 4.347, 19.423], [9.011, 6.094, 20.336], [4.878, 3.313, 14.652], [1.177, 0.176, 15.014], [5.36, 9.86, 18.646], [2.694, 5.716, 18.962], [9.104, 9.958, 16.523], [1.834, 6.874, 16.811], [7.934, 9.917, 19.207], [10.289, 7.626, 20.415], [3.846, 2.673, 16.844], [3.705, 5.102, 14.371], [0.023, 2.91, 18.868], [2.252, 6.138, 13.882], [1.812, 1.055, 13.463], [0.142, 5.876, 18.8], [3.408, 8.133, 18.222], [3.92, 9.757, 16.947], [2.888, 4.526, 15.927], [6.824, 8.059, 18.702], [5.062, 4.475, 17.33], [9.884, 7.751, 11.512], [7.618, 2.716, 18.89], [5.116, 2.438, 18.792]]}, "structure_after_r2SCAN": {"cell_angstrom": [10.5, 10.5, 30.0], "elements": "Si Si O O Si O O Si O Si Si Si O O O O Si Si O O O O Si O O O O O Si O Si O O O O O Si O Si O Si O O O O O O O O O Si O Si Si Si Si O Si O O O O O Si Si O O O O O O Si O O O O O O Hf O O O O O Hf O O Hf O Hf O O Hf O O O Hf Hf O Hf Hf O O Hf O O O O Hf Hf O Hf Hf Hf O O O O Hf O O O O O O O Hf O Hf Hf O O Hf O O O O Hf Hf Hf O Hf O O O O Ta Ta O Ta O O Ta O O O Dy Ta O O O O O Ta O Dy O O O O", "tags": "10011110111001011101001010100101101010011100011111101000111000010011101011221221211222222111112112122221121222212121111222111111212221212121112211111111111111111111111111", "positions_angstrom": [[8.185, 2.466, 11.738], [10.06, 7.42, 6.584], [2.42, 7.739, 7.722], [3.915, 8.056, 9.948], [6.421, 9.221, 14.741], [0.65, 3.426, 9.782], [6.264, 5.743, 10.247], [6.4, 3.985, 7.13], [5.628, 10.317, 10.935], [2.461, 1.599, 12.193], [6.282, 3.61, 13.8], [7.18, 6.887, 6.278], [9.618, 8.591, 7.636], [7.053, 4.66, 14.734], [2.889, 2.609, 8.647], [0.728, 9.531, 10.368], [0.51, 3.603, 11.391], [7.568, 4.873, 9.8], [6.654, 5.325, 6.188], [0.152, 5.123, 11.741], [2.307, 5.9, 5.927], [6.117, 7.909, 5.547], [5.084, 5.244, 11.194], [0.992, 3.598, 7.121], [4.149, 4.276, 10.295], [8.722, 7.001, 5.718], [5.776, 10.184, 13.608], [6.251, 1.048, 8.694], [8.091, 9.01, 8.001], [5.379, 4.437, 12.592], [3.432, 8.661, 8.573], [2.15, 1.042, 10.737], [0.824, 8.86, 13.201], [0.709, 1.144, 8.568], [7.596, 3.623, 10.799], [4.889, 4.062, 7.7], [9.373, 6.115, 11.502], [2.571, 5.163, 8.401], [4.986, 8.916, 6.172], [1.911, 7.455, 11.387], [1.561, 0.151, 9.542], [9.656, 0.111, 14.788], [0.806, 8.001, 5.68], [0.138, 6.085, 7.345], [6.625, 2.439, 6.549], [4.03, 1.277, 12.432], [7.889, 1.101, 10.938], [8.221, 5.904, 12.584], [9.794, 2.64, 11.933], [8.865, 5.778, 9.982], [3.467, 7.782, 11.448], [2.778, 10.134, 8.565], [0.674, 8.473, 11.626], [1.266, 2.675, 8.455], [3.678, 4.028, 8.767], [6.469, 0.862, 7.07], [4.286, 6.463, 11.899], [4.833, 10.354, 12.339], [7.3, 2.557, 13.103], [7.447, 4.266, 8.33], [7.717, 10.283, 7.013], [4.834, 8.659, 7.778], [3.55, 8.438, 5.486], [6.868, 0.262, 10.011], [1.484, 5.181, 7.175], [7.299, 7.582, 7.763], [1.955, 3.181, 12.154], [7.745, 9.496, 9.493], [7.237, 10.176, 15.81], [5.354, 0.035, 6.145], [3.786, 9.094, 12.331], [2.321, 7.546, 6.108], [5.093, 0.343, 20.269], [10.254, 3.964, 20.39], [3.61, 3.889, 24.008], [6.055, 7.384, 24.056], [2.507, 2.412, 18.345], [6.375, 5.632, 22.244], [7.492, 0.384, 22.524], [5.329, 5.866, 18.329], [3.654, 5.628, 22.048], [2.489, 0.448, 20.36], [1.636, 0.82, 16.224], [8.909, 9.131, 22.047], [7.492, 3.883, 22.53], [8.863, 7.384, 24.005], [3.609, 0.384, 23.999], [2.244, 7.381, 22.526], [6.05, 0.379, 24.049], [1.155, 7.139, 14.776], [3.029, -0.376, 18.107], [4.476, 5.975, 14.966], [1.121, 0.54, 18.345], [5.143, 7.604, 20.225], [8.857, 0.386, 24.0], [7.917, 5.377, 18.402], [3.924, 9.202, 19.823], [10.157, 5.631, 23.633], [2.538, 7.371, 20.276], [2.244, 3.883, 22.53], [4.908, 9.13, 23.628], [6.374, 2.134, 22.242], [1.129, 9.132, 22.246], [9.068, 2.153, 19.935], [0.659, 8.992, 18.648], [6.054, 3.879, 24.06], [2.535, 8.894, 15.237], [8.902, 2.137, 22.048], [4.906, 5.63, 23.636], [2.24, 0.384, 22.528], [3.653, 2.14, 22.049], [4.147, 5.928, 20.046], [7.495, 7.381, 22.53], [3.802, 5.66, 16.881], [1.124, 5.631, 22.239], [0.133, 8.655, 15.812], [7.369, 8.18, 13.958], [7.887, 7.239, 20.298], [3.834, 2.043, 19.951], [8.861, 3.889, 24.006], [3.656, 9.129, 22.043], [1.123, 2.132, 22.238], [9.823, 0.267, 17.396], [4.53, 0.334, 15.889], [2.368, 3.654, 20.5], [9.992, 6.209, 14.624], [6.534, 0.425, 18.816], [10.295, 0.46, 20.058], [10.156, 9.131, 23.635], [6.298, 3.858, 18.532], [0.805, 7.38, 24.056], [0.8, 0.384, 24.057], [4.906, 2.132, 23.635], [4.95, 3.92, 20.024], [0.804, 3.88, 24.056], [7.756, 3.948, 20.413], [3.613, 7.382, 23.998], [9.448, 9.121, 19.972], [10.154, 2.132, 23.633], [1.386, 7.125, 18.508], [7.782, 0.435, 20.416], [8.07, 6.403, 14.552], [6.38, 9.13, 22.236], [8.903, 5.634, 22.047], [8.187, 7.618, 16.446], [5.384, 8.334, 15.684], [1.184, 3.859, 19.039], [9.054, 5.604, 19.903], [4.9, 3.056, 14.458], [0.974, -0.199, 14.777], [5.42, 9.325, 18.193], [2.683, 5.242, 18.609], [8.957, 9.507, 16.368], [1.771, 6.438, 16.508], [8.108, 9.334, 18.435], [10.299, 7.179, 20.03], [3.796, 2.238, 16.425], [3.569, 4.736, 14.011], [0.053, 2.436, 18.468], [2.17, 5.847, 13.573], [1.648, 0.944, 13.403], [0.126, 5.403, 18.451], [3.456, 7.626, 17.824], [3.897, 9.265, 16.54], [2.777, 4.098, 15.569], [6.816, 7.488, 18.286], [4.997, 3.985, 16.977], [9.817, 7.658, 11.453], [7.651, 2.2, 18.472], [5.166, 1.911, 18.331]]}, "notes_on_the_results": {"known_limit": "Where our DFT code holds a lanthanide's 4f shell in the core, it uses pslibrary's PAW files with an added f projector. That projector was set by agreement with VASP, so a repeat in VASP isn't wholly independent. "}, "run_times": ["melt and quench of 2 cells with the learned potential PET-MAD, 64 runs (170 atoms): 2,599 to 6,915 s each on 4 vCPUs (AMD EPYC, Intel Xeon).", "r²SCAN relaxation in our DFT code, 128 runs (170 atoms): 125 to 1,267 s each on 16 vCPUs (AMD EPYC, Intel Xeon).", "HSE06 single point in our DFT code, 4 runs (170 atoms): 543 to 1,200 s each on 16 vCPUs (AMD EPYC, Intel Xeon)."]}